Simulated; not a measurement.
{"formula": "CsMoO2(NO3)3", "space_group": "C2", "property": "second-order optical susceptibility", "method": {"name": "r²SCAN perturbation theory to third order, for the electrons at low frequency with the ions held", "program": "The DFT code, with our own scripts for the figures over directions", "known_error": "In our tests on 17 crystals with gaps over 1.5 eV in r²SCAN, a main entry was typically 15% from the one measured with infrared light and at worst 3 times it, in NaNO₂, and small entries were far rougher."}, "notes": ["The response has local fields but no excitons, and keeps r²SCAN's own gap, which is about 3.1 eV on its k-mesh, though a mesh can miss the band edges.", "d is half of χ⁽²⁾, in Voigt's notation with x along a, y along b and z normal to both. Symmetry, and Kleinman's at low frequency, gives the entries that aren't listed, and all change sign in the inverted crystal.", "A powder's d is Kurtz and Perry's root mean square over orientations, which ignores phase matching. The largest d is a size, without its sign.", "The remaining notes are on the crystal's structure and ground state.", "In a wide-gap oxide of Ti, V, Nb, Ta, Mo or W, the gap in r²SCAN is typically 0 to 15% below the measured edge of absorption, by our tests."], "structure": {"cell": {"a": 13.052, "b": 8.397, "c": 10.012, "beta": 114.56}, "sites": [["Cs", "2a", 0, 0, 0], ["Cs", "2b", 0, 0.3918, 0.5], ["Mo", "4c", 0.1951, 0.8877, 0.7113], ["N", "4c", 0.1243, 0.5866, 0.2161], ["N", "4c", 0.1535, 0.0261, 0.4169], ["N", "4c", 0.1765, 0.3521, 0.958], ["O", "4c", 0.0386, 0.6616, 0.1844], ["O", "4c", 0.0938, 0.2954, 0.8605], ["O", "4c", 0.0919, 0.9415, 0.7615], ["O", "4c", 0.115, 0.1327, 0.3281], ["O", "4c", 0.1363, 0.0444, 0.5402], ["O", "4c", 0.1458, 0.4621, 0.2998], ["O", "4c", 0.1543, 0.7141, 0.6192], ["O", "4c", 0.1939, 0.2998, 0.0955], ["O", "4c", 0.1997, 0.6189, 0.1718], ["O", "4c", 0.2029, 0.9084, 0.4047], ["O", "4c", 0.2422, 0.4457, 0.9457]], "relaxed_in": "r²SCAN", "starting_structure": "a calculated one from the Materials Project"}, "values": {"powder_d_pm_per_V": 1.08, "largest_d_with_pump_and_harmonic_polarised_alike_pm_per_V": 1.65, "light_polarised_for_that_d": "at θ = 88° from z and φ = 41° from x", "d_pm_per_V": {"d16": 1.26, "d22": 0.82, "d23": 0.52, "d14": 0.04}, "refractive_indices_for_light_polarised": {"along b": 1.539, "at θ = 86° from z and φ = 0° from x": 1.551, "at θ = 4° from z and φ = 180° from x": 1.648}, "miller_ratio_pm_per_V": 0.323}, "ground_state": {"method": "r²SCAN", "program": "dft", "energy_above_hull_meV_per_atom": 0, "magnetic_order": "none"}, "notes_on_the_results": {"notes": ["Miller's ratio is the powder's d over the cube of the mean linear susceptibility. The run bounds its own numerical error at 0.01 pm/V in an entry of d."]}, "run_times": {"this_property": ["r²SCAN DFPT Raman tensors and χ⁽²⁾ with their ground state (32 atoms, 2×2×2 k-mesh, 18-point k-mesh for the density and further k-points of its own for the field's response): 61 s on 16 vCPUs (AMD EPYC)."]}}